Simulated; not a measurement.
{"material": "amorphous La₆₁Al₃₉ oxynitride with 15% N", "nominal_atomic_percent": {"Al": 16.28, "La": 25.47, "N": 8.74, "O": 49.51}, "how_its_cells_were_made": "The learned potential PET-MAD-S 1.6 cooled 6 melts of about 103 atoms (starting temperature 3700 to 4100 K) at 81 to 90 K/ps, with its pressure corrected to DFT's, to 45% of their starting temperature, and then to 300 K in a few ps. VASP, in r²SCAN+rVV10 without spin, then relaxed each glass's atoms and volume at 0 K. Springs kept the hot anions from pairing. So fast a quench leaves more disorder than a real glass has, and the composition may really crystallise or unmix.", "cell": "Number 6 of 6. One cell's values scatter about the glass's.", "atoms_in_the_cell": {"Al": 17, "La": 26, "N": 9, "O": 51}, "structure": {"method": "A learned potential's quench, last relaxed in r²SCAN+rVV10 by our DFT code.", "cubic_cell_side_angstrom": 11.574, "positions_angstrom": {"Al": [[6.93, 5.11, 2.52], [3.08, 4.33, 5.15], [5.78, 6.81, 0.86], [1.1, 3.22, 3.35], [7.97, 7.97, 6.77], [11.27, 8.62, 2.67], [4.84, 1.55, 10.05], [1.6, 5.53, 8.06], [5.47, 0.47, 1.61], [2.45, 4.32, 10.05], [6.41, 5.66, 5.65], [8.89, 6.83, 0.51], [6.63, 7.19, 9.74], [3.25, 1.28, 3.76], [3.63, 7.2, 10.07], [8.29, 1.95, 1.9], [1.06, 8.46, 8.37]], "La": [[3.27, 6.78, 2.51], [1.06, 10.36, 5.05], [9.5, 5.72, 8.36], [4.22, 9.91, 11.32], [8.37, 0.66, 10.56], [7.4, 4.11, 11.21], [7.98, 2.61, 7.63], [8.66, 7.34, 3.78], [3.75, 7.78, 6.64], [4.05, 0.51, 6.72], [7.78, 9.71, 1.13], [11.02, 3.25, 10.65], [9.63, 3.64, 4.32], [3.04, 2.69, 0.83], [6.42, 10.13, 8.34], [8.55, 11.39, 4.78], [5.38, 9.66, 4.08], [11.34, 0.71, 1.66], [1.6, 0.36, 9.6], [10.16, 10.84, 7.83], [0.12, 6.73, 5.61], [0.21, 9.18, 11.37], [4.98, 4.25, 8.22], [0.47, 2.63, 6.97], [11.37, 5.63, 1.54], [6.02, 2.56, 4.62]], "N": [[1.91, 5.0, 6.36], [3.14, 5.73, 9.07], [5.32, 10.24, 1.78], [4.12, 7.38, 0.3], [7.26, 7.42, 11.46], [3.56, 2.87, 9.96], [9.88, 8.02, 1.56], [1.56, 8.61, 6.6], [0.05, 9.76, 9.18]], "O": [[7.79, 7.72, 8.5], [8.49, 5.57, 1.73], [9.93, 10.92, 0.19], [8.98, 3.72, 9.47], [6.15, 0.26, 4.82], [1.94, 10.6, 11.48], [9.96, 5.87, 11.03], [4.72, 5.05, 5.47], [5.11, 8.01, 9.26], [4.41, 0.08, 9.13], [10.75, 11.54, 5.78], [3.19, 11.31, 4.52], [5.59, 2.31, 7.01], [7.06, 4.82, 7.04], [0.29, 6.74, 8.21], [7.33, 5.11, 4.27], [11.44, 3.42, 2.12], [9.33, 7.0, 6.26], [1.03, 1.75, 11.47], [6.38, 5.45, 9.64], [5.72, 4.98, 1.16], [4.63, 1.61, 2.7], [6.45, 2.32, 9.91], [9.43, 1.28, 3.02], [2.36, 8.34, 9.61], [1.75, 4.58, 0.08], [4.6, 0.96, 0.14], [0.96, 4.1, 8.98], [8.17, 2.15, 5.39], [1.06, 7.52, 2.17], [0.3, 10.25, 2.54], [6.57, 7.42, 5.8], [10.08, 4.05, 6.77], [6.2, 6.95, 2.61], [4.79, 9.81, 6.65], [1.81, 0.65, 7.23], [2.36, 4.51, 3.45], [3.61, 8.01, 4.33], [10.89, 8.55, 4.36], [10.95, 1.41, 8.98], [8.07, 0.31, 8.29], [7.35, 3.27, 2.53], [10.58, 5.75, 3.76], [3.43, 2.54, 5.03], [1.86, 1.71, 2.79], [7.2, 0.72, 1.33], [7.8, 9.54, 3.49], [9.16, 2.43, 0.44], [6.84, 10.47, 10.59], [0.21, 2.83, 4.76], [8.2, 9.69, 6.62]]}}, "density": {"method": "The volume that VASP's r²SCAN+rVV10 gave after the learned potential's quench.", "known_error": "It was 4% from the measured density (root mean square) in 45 oxide glasses and dense films.", "g_per_cm3": 5.37}, "thermal_conductivity": {"method": "Calculated by the harmonic theory of Allen and Feldman, in r²SCAN+rVV10 without spin, by our plane-wave PAW DFT code. That relaxed the cell's atoms again at its volume, to 0.003 eV/Å, and found its force constants by perturbation theory, at 500 eV and Γ. They were interpolated to 4×4×4 wavevectors, with the long-ranged forces of the Born charges. A mode's diffusivity sums its couplings to the others by the heat flux, and we gave that sum's delta function a Gaussian's standard deviation of 0.98 meV, which is four spacings of the lower half of the modes. The modes have Bose–Einstein statistics, and the structure is frozen at every temperature. Anharmonicity, the long free paths of sound waves, any electrons' heat and a film's interfaces are left out.", "known_error": "It usually reads low, and it failed its check on films. For about 55 bulk oxide glasses at room temperature, it gave a median 0.8 of the measured value, and 0.65 to 1.1 for eight in ten. About a quarter of those were measured as diffusivities, which we multiplied by our own heat capacities. For 19 oxide and nitride films the median was 0.8 too, but that range was 0.5 to 1.6, and it predicted the changes between one laboratory's films no better than assuming none. In–Zn and In–Ga–Zn oxides read 0.45 to 0.75, and no oxide of Hf or Zr could be checked. Other temperatures are nearly unchecked, and the cold values can be much lower still, as Si₃N₄'s was at 100 K.", "at_300_k_w_per_m_k": 0.739, "along_x_y_and_z_at_300_k_w_per_m_k": [0.706, 0.685, 0.827], "by_temperature_w_per_m_k": {"100 K": 0.381, "150 K": 0.525, "200 K": 0.625, "250 K": 0.692, "300 K": 0.739, "400 K": 0.796, "500 K": 0.827, "600 K": 0.845}}, "dielectric_response": {"method": "Perturbation theory in r²SCAN+rVV10 by our DFT code, on a shifted 2×2×2 mesh, with the ions' part from the harmonic modes at Γ. One soft mode can dominate that part in a cell.", "known_error": "These weren't themselves checked against measurements. In 356 oxide cells both constants were a median 2% above those of a method in VASP, whose static constant erred by about 25% against measured oxides. That one was 1.6 to 1.8 times too high for five of nine films with much La or Zr, and only 0.4 to 0.6 of the four highest measured constants, those of Nb₂O₅, SrTa₂O₆, LaLuO₃ and a bismuth borate.", "electronic_dielectric_constant": 4.11, "static_dielectric_constant": 22.0, "mean_born_charges_e": {"Al": 2.56, "La": 4.01, "N": -2.75, "O": -2.41}}, "run_times": ["r²SCAN+rVV10 relaxation, perturbation theory with a field and Allen–Feldman sums in our DFT code (103 atoms): 694 s on 16 vCPUs (AMD EPYC)."]}